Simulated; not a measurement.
{"formula": "Rb6TeI2Br2", "space_group": "C2/m", "property": "orbital make-up of the electronic states", "method": {"name": "r²SCAN+rVV10, with Löwdin's projections of the states", "program": "our DFT code", "known_error": "In our tests on 61 crystals, our DFT code and VASP agreed within 0.05 eV on a centre and 1 point on a share nine times in ten, but another choice of orbitals often changes a share by 10 to 60% of itself, and typically moves a centre by 0.1 eV, or by 0.3 for an early metal's d and 0.7 for a metal's p."}, "notes": ["Our DFT code projects the states on free atoms' orbitals, made orthogonal by Löwdin's method, and our own script averages over energy, so counts and shares are approximate.", "A shell's centre is the mean energy of the middle 80% of its filled states, over all its element's atoms, and its marks are the means around their 10% and 90% points. Its count includes its share of the bonds, so a formally empty shell has one too.", "Energies are from the valence-band top, and states are counted down to −17 eV. A shell may have gaps between its marks, so its centre is a mean and needn't be a level. Weight in a distant band can pull a mark far out, and the centre too.", "The shares of the highest filled and the lowest empty state are means over any states that are degenerate with them. Those within 0.3 eV can differ, since a flatter band nearby can outweigh that state.", "These states are calculated without spin–orbit coupling, which would split Br 4p, I 5p, Rb 4p and Te 5p.", "The remaining notes are on the crystal's structure and ground state.", "The gap in r²SCAN+rVV10 is typically 20 to 30% too narrow, by our tests.", "With spin–orbit coupling a gap in r²SCAN+rVV10 is usually too narrow, so it needn't be nearer the real one than the gap without."], "caution": "Some of these results are doubtful; see the notes after them.", "values": {"filled_shells": {"Rb 4p": {"electrons_per_atom": 6.0, "centre_eV": -11.2, "lower_mark_eV": -11.3, "upper_mark_eV": -11.1}, "Te 5s": {"electrons_per_atom": 1.8, "centre_eV": -8.45, "lower_mark_eV": -9.1, "upper_mark_eV": -8.4}, "Te 5p": {"electrons_per_atom": 5.4, "centre_eV": -0.09, "lower_mark_eV": -0.1, "upper_mark_eV": 0.0}, "I 5p": {"electrons_per_atom": 5.7, "centre_eV": -2.32, "lower_mark_eV": -2.6, "upper_mark_eV": -2.1}, "Br 4p": {"electrons_per_atom": 5.8, "centre_eV": -2.85, "lower_mark_eV": -3.0, "upper_mark_eV": -2.6}}, "shares_within_0.3_eV_of_the_valence_band_top_percent": {"Te 5p": 88, "I 5p": 1, "Br 4p": 1, "the rest": 10}, "shares_within_0.3_eV_of_the_conduction_band_bottom_percent": {"Te 5s": 3, "Te 5p": 2, "I 5p": 1, "Br 4p": 1, "the rest": 93}, "shares_of_the_highest_filled_state_percent": {"Te 5p": 90, "I 5p": 2, "Br 4p": 1, "the rest": 7}, "shares_of_the_lowest_empty_state_percent": {"Te 5s": 4, "the rest": 96}}, "structure": {"cell": {"a": 8.699, "b": 15.394, "c": 8.87, "beta": 109.82}, "sites": [["Rb", "4i", 0.2466, 0, 0.7676], ["Rb", "8j", 0.2297, 0.1761, 0.2153], ["Te", "2a", 0, 0, 0], ["I", "4h", 0, 0.1721, 0.5], ["Br", "4g", 0, 0.3415, 0]], "relaxed_in": "r²SCAN+rVV10", "starting_structure": "a calculated one from the Alexandria database"}, "ground_state": {"method": "r²SCAN+rVV10", "program": "our DFT code", "energy_above_hull_meV_per_atom": 72, "magnetic_order": "none"}, "notes_on_the_results": {"notes": ["The highest energy at which Rb 4p holds most of the states is −11.02 eV, and the next band begins 2.55 eV above that.", "The rest of the states lies in shells that aren't named, such as most elements' outer s, or in no orbital, as between the atoms. At the conduction-band bottom it is so large that the named shells are a poor description. Most metals' empty p shells aren't projected on, so their neighbours' counts and shares take in part of that weight."]}, "run_times": {"this_property": ["Our DFT code, r²SCAN+rVV10 single point with density of states (11 atoms, 48 k-points, 448-point k-mesh for the density of states): 23 s on 16 vCPUs (AMD EPYC)."]}}